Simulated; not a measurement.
{"formula": "K3Na(NO3)2", "space_group": "P-3m1", "property": "magnetic ground state among collinear orders", "method": {"name": "r²SCAN", "program": "dft", "known_error": "On insulators without a U in our tests, it told rightly whether a magnet has a net moment or is an antiferromagnet in 124 of 135, missed measured ordered moments by 0.4 μB on average, and gave an order to 9 of 22 that really have none. Its competing phases and elements may have used any of our builds. Put on one zero, their energies agreed within 0.13 meV per atom in nine of ten, but about one magnetic run in fifty ended in another state."}, "notes": ["The moments are spins alone, and a site's is that within a sphere whose radius is about 0.4 of its atom's shortest bond."], "caution": "Some of these results are doubtful; see the notes after them.", "values": {"magnetic_order": "antiferromagnetic", "kind_of_order_is_decided_in_this_method": true, "net_moment_μB_per_formula_unit": 0.0, "site_moments_μB": {"N": [0.27, -0.27], "O": [0.1, -0.1]}, "list_of_orders": [{"order": "the ground state's order (spins opposed in all of the N–N pairs at 4.63 Å and all at 4.74 Å)", "energy_meV_per_magnetic_atom": -24}, {"order": "spins opposed in none of the N–N pairs at 4.63 Å and all at 4.74 Å", "energy_meV_per_magnetic_atom": -23}, {"order": "spins opposed in 1/3 of the N–N pairs at 4.63 Å and 2/3 at 4.74 Å", "energy_meV_per_magnetic_atom": -16.5}, {"order": "spins opposed in 2/3 of the N–N pairs at 4.63 Å and 2/3 at 4.74 Å", "energy_meV_per_magnetic_atom": -16.4}, {"order": "parallel spins", "energy_meV_per_magnetic_atom": 0}]}, "structure": {"cell": {"a": 5.538, "c": 6.845}, "sites": [["K", "1a", 0, 0, 0], ["K", "2d", "1/3", "2/3", 0.3295], ["Na", "1b", 0, 0, 0.5], ["N", "2d", "1/3", "2/3", 0.7553], ["O", "6i", 0.1974, 0.8026, 0.7141]], "relaxed_in": "r²SCAN", "starting_structure": "a calculated one from the Alexandria database"}, "ground_state": {"method": "r²SCAN", "program": "dft", "energy_above_hull_meV_per_atom": 44}, "notes_on_the_results": {"notes": ["By their coarse meshes of k-points, the list's energies can be several meV off.", "Spins are opposed in all of the N–N pairs at 4.63 Å and in all at 4.74 Å. The spins form alternating (001) layers, 3.5 Å apart.", "This is the lowest state found from nine collinear starts. The list's distances and energies, per N, are from rougher runs with fewer k-points, on the structure relaxed from parallel spins. With the full k-points, and relaxed only where that promised a gain, this state lies 24 meV per N below parallel spins. Relaxing this order promised next to no gain, so its structure is the one to which the parallel start relaxed. The list leaves out further states, from −8.9 up.", "Where a spin is spread over several atoms, as here, the gap in r²SCAN was typically about half of HSE06's in our tests."]}}